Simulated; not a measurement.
{"formula": "Sr2PdCuGa4", "space_group": "Amm2", "property": "surface energy and work function", "of": {"face": "(0 1 0)", "termination": "Sr2PdCuGa4, with Sr2PdCuGa4 at 2.07 Å beneath it as cut"}, "method": {"name": "r²SCAN on a slab", "program": "dft", "known_error": "In our r²SCAN tests, work functions were 0.2 eV too low on average and up to 0.7 (37 faces of 16 crystals), and five elements' mean surface energies within 21% of measurement; compounds' are untested."}, "notes": ["The surface stress is rough: in our test on one face of a metal, it went from 0.8 to 1.9 N/m with the mesh and the thickness.", "The cut breaks 19.5 Sr–Ga (3.32 to 3.59 Å), 4.9 Cu–Ga (2.54 Å), 4.9 Ga–Ga (2.87 Å), 4.9 Pd–Ga (2.58 Å), 2.4 Sr–Cu (3.30 Å) and 2.4 Sr–Pd (3.31 Å) bonds per nm², for the two new faces together.", "The slab is bare and stoichiometric. A learned potential (PET-OMat) chose its cut and starting positions, from which r²SCAN relaxed it. A reconstruction may have been missed, and no other thickness was tried."], "structure": {"cell": {"a": 7.211, "b": 4.151, "c": 11.405}, "sites": [["Sr", "2a", 0, 0, 0], ["Sr", "2b", 0.5, 0, 0.1018], ["Pd", "2a", 0, 0, 0.2744], ["Cu", "2b", 0.5, 0, 0.8263], ["Ga", "4c", 0.1965, 0, 0.7242], ["Ga", "4c", 0.317, 0, 0.3811]], "relaxed_in": "r²SCAN", "starting_structure": "a calculated one from the Open Quantum Materials Database", "slab": {"atoms": 40, "thickness_A": 10.4, "surface_cell": {"a": 7.21, "b": 11.41, "gamma": 90.0}}}, "values": {"surface_energy_J_per_m2": 1.1, "work_function_eV": 3.91, "tensile_surface_stress_averaged_over_directions_N_per_m": 0.5, "outer_atoms_move_out_from_slab_middle_A": {"Cu": -0.07, "Ga": 0.03, "Pd": -0.04, "Sr": -0.09}}, "ground_state": {"method": "r²SCAN", "program": "dft", "energy_above_hull_meV_per_atom": 42, "magnetic_order": "none"}, "run_times": {"this_property": ["The learned potential PET-OMat, first guess at the structure, which DFT may not use (8 atoms): 8 s on 4 vCPUs (AMD EPYC).", "The learned potential PET-OMat, screening and relaxations of candidate slabs, 3 runs (at most 112 atoms): from 33 s (1 face) to 3.7 min (13 faces) on 16 vCPUs (AMD EPYC), summing to 5.0 min.", "r²SCAN relaxation in a fixed cell, 4 runs (cell with vacuum): from 34 s (16 atoms, 81 k-points, 6 steps) to 3.2 min (32 atoms, 30 k-points, 5 steps) on 16 vCPUs, summing to 7.2 min.", "r²SCAN single point, 8 runs: from 16 s (8 atoms, 1,764 k-points) to 5.0 min (32 atoms, 63 k-points, cell with vacuum) on 16 vCPUs, summing to 13 min.", "Together these used 6.6 vCPU-hours.", "These runs were for 4 cuts of its faces together."]}}